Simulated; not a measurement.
{"formula": "RaPb2Se3", "space_group": "Immm", "property": "refractive index and optical absorption", "method": {"name": "r²SCAN with spin–orbit coupling, by independent particles, with the shift that would give HSE06's gap without the coupling, and without excitons, local fields or phonons", "program": "dft", "known_error": "In our tests it missed 15 measured gaps of compounds of Tl, Pb or Bi by 0.4 eV on average, mostly too low, and eight refractive indices were 4% too high."}, "notes": ["Each transition is smeared by 0.1 eV, which limits how well an onset is placed.", "The remaining notes are on the crystal's structure and ground state.", "Nearly all the compounds of Ra from which the hull is built are copies of like elements' compounds, so a missing competing phase is likelier than usual.", "Without spin–orbit coupling, the gap in r²SCAN+rVV10 of a compound of Pb, Bi or Po can be far wider than the real one, as it is in PbTe and Bi₂Te₃.", "With spin–orbit coupling a gap in r²SCAN+rVV10 is usually too narrow, so it needn't be nearer the real one than the gap without."], "caution": "Some of these results are doubtful; see the notes after them.", "values": {"refractive_index_at_long_wavelengths": 3.33, "electronic_permittivity": 11.1, "refractive_index_at_589_nm": 4.14, "refractive_index_at_589_nm_by_polarisation": {"along a": 4.25, "along b": 4.27, "along c": 3.94}, "birefringence_at_long_wavelengths": 0.235, "birefringence_at_589_nm": 0.331, "abbe_number": null, "onset_of_direct_absorption_at_1_per_μm_eV": 1.41, "onset_above_band_gap_eV": 0.14, "onset_of_direct_absorption_at_10_per_μm_eV": 1.8, "direct_absorption_at_589_nm_per_μm": 19, "efficiency_of_an_ideal_solar_cell_0.5_μm_thick_by_direct_absorption_percent": 29.1}, "structure": {"cell": {"a": 4.473, "b": 6.403, "c": 13.559}, "sites": [["Ra", "2a", 0, 0, 0], ["Pb", "4i", 0, 0, 0.3337], ["Se", "2d", 0.5, 0, 0.5], ["Se", "4j", 0.5, 0, 0.1811]], "relaxed_in": "r²SCAN+rVV10", "starting_structure": "a guess, made by putting other elements into another crystal's structure, with its cell estimated from like compounds, by learned potentials and a fit to DFT's volumes"}, "ground_state": {"method": "r²SCAN+rVV10", "program": "dft", "energy_above_hull_meV_per_atom": 33, "magnetic_order": "none"}, "notes_on_the_results": {"notes": ["Every transition is moved up by 0.26 eV, which without the coupling would make the least direct gap 2.06 eV, as in HSE06. The coupling narrows r²SCAN's least direct gap by 0.73 eV, to 1.07 eV, which the shift makes 1.33 eV. It narrows r²SCAN's band gap by 0.67 eV, and the same change turns the 1.95 eV in HSE06 into 1.28 eV.", "The polarisations' onsets lie close together: their spread, from where one reaches 1 per μm to where all do, is 0.06 eV.", "Up to 8 eV, the mean ε₂, smoothed by 0.1 eV, has a peak of 20 at 2.8 eV.", "Light of 589 nm lies above the direct gap, so the index there is the real part of a complex one, which we haven't tested and which can change fast with the wavelength. The mean index rises by 0.2334 from 656 to 486 nm, for an Abbe number of 13.5, which doesn't count, since the crystal absorbs at or near those wavelengths.", "Sunlight (AM1.5G) offers 36.4 mA/cm² above the band gap of 1.28 eV, of which a film 500 nm thick on a mirror, with no reflection at its front, absorbs 32.3 by direct transitions. With only the radiative loss of a perfect absorber with that gap, a film's efficiency would be 29.1%.", "Without the coupling, by the same functional and shift, absorption would reach 1 per μm at 2.06 eV, which is 0.11 eV above its band gap of 1.95 eV; the spread between polarisations would be 0.31 eV; at 589 nm the absorption would be 2.0 per μm and the index 4.02; a film's efficiency would be 19.9%."]}, "run_times": {"this_property": ["r²SCAN single point, 2 runs (6 atoms): 14 s (48 k-points) and 23 s (192 k-points) on 4 vCPUs (Intel Xeon).", "r²SCAN single point with band energies, 4 runs (6 atoms, 48 k-points): from 10 s (bands at 19 k-points) to 23 s (bands at 78 k-points) on 4 vCPUs (Intel Xeon), summing to 63 s.", "HSE06 single point with band energies (6 atoms, 48 k-points, bands at 5 k-points): 24 s on 16 vCPUs (Intel Xeon).", "r²SCAN+SOC single point with band energies (6 atoms, 48 k-points, with a search for the band edges over many further k-points): 2.2 min on 16 vCPUs (Intel Xeon).", "r²SCAN+SOC single point with independent-particle optics (6 atoms, 72 k-points, 4,608-point k-mesh for the optics, 80 empty bands): 24 min on 32 vCPUs (Intel Xeon).", "r²SCAN single point with independent-particle optics (6 atoms, 72 k-points, 4,608-point k-mesh for the optics, 40 empty bands): 3.6 min on 16 vCPUs (Intel Xeon).", "r²SCAN single point with independent-particle optics (6 atoms, 96 k-points, 40 empty bands, k·p interpolation between the k-points): 4.7 min on 4 vCPUs (Intel Xeon).", "Together these used 15 vCPU-hours."]}}